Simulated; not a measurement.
{"formula": "Sc4NiIn12", "space_group": "Im-3m", "property": "relaxed structure and formation energy", "method": {"name": "r²SCAN", "program": "dft", "known_error": "On alloys and other crystals with few anions or none in our tests, it missed measured formation enthalpies by 0.05 eV per atom and volumes by 1.5% on average. Its competing phases and elements may have used any of our builds. Put on one zero, their energies agreed within 0.13 meV per atom in nine of ten, but about one magnetic run in fifty ended in another state."}, "notes": ["A learned potential took the relaxation's first steps, and DFT finished it. No distortion of lower symmetry was looked for, except any that an order of spins or orbitals brings, so the crystal may be unstable against one.", "The hull is built from a list of measured and predicted phases of these elements, in the same method. Most of those were relaxed by a learned potential and then loosely by DFT, which in a few left the potential's cell as it was.", "In our tests the cohesive energies of 22 transition metals missed by 0.4 eV per atom on average, and a compound carries its elements' errors in proportion.", "The states at the Fermi level are averaged over about 0.1 eV.", "A label such as In1 counts that element's sites, in the structure's order.", "The formation energy is relative to hcp Sc (ferromagnetic in r²SCAN, unlike the real metal; the moments lower that metal by about 40 meV per Sc atom), ferromagnetic fcc Ni and tetragonal In.", "Our list of phases has no other structure of this formula, so none was compared."], "values": {"formation_energy_eV_per_atom": -0.335, "energy_above_hull_meV_per_atom": 62, "cohesive_energy_eV_per_atom": 3.25, "band_gap_eV": 0.0, "states_at_fermi_level_per_eV_per_atom": 0.32, "unenhanced_sommerfeld_coefficient_mJ_per_K2_per_mol_of_atoms": 0.76, "density_g_per_cm3": 7.13, "volume_Å3_per_atom": 22.15, "magnetic_order": "none", "dimensions_of_bonding": 3, "is_polar": false, "nearest_neighbours_Å": {"Ni–In": 2.5, "In–In": 3.06, "Sc–In": 3.22}, "neighbours": {"Sc": "12 In at 3.22 Å [cuboctahedron]", "Ni": "6 In at 2.50 Å [octahedron]", "In1": "8 In (4 at 3.06 and 4 at 3.22 Å) and 4 Sc at 3.22 Å [cuboctahedron]", "In2": "1 Ni at 2.50 Å, 4 In at 3.06 Å and 4 Sc at 3.22 Å"}, "shortest_distances_of_other_pairs_Å": {"Sc–Ni": 3.94}, "lowest_mixture_of_other_formulas": [{"formula": "ScIn3", "space_group": "Pm-3m", "share_of_atoms": 0.719, "formation_energy_eV_per_atom": -0.396, "structure_is_from": "the Materials Project"}, {"formula": "ScNi2In7", "space_group": "I4/mmm", "share_of_atoms": 0.163, "formation_energy_eV_per_atom": -0.297, "structure_is_from": "our own calculations"}, {"formula": "Sc3Ni2In4", "space_group": "P-6", "share_of_atoms": 0.118, "formation_energy_eV_per_atom": -0.542, "structure_is_from": "our own calculations"}], "energy_above_that_mixture_meV_per_atom": 62}, "structure": {"cell": {"a": 9.098}, "sites": [["Sc", "8c", 0.25, 0.25, 0.25], ["Ni", "2a", 0, 0, 0], ["In", "12d", 0.25, 0, 0.5], ["In", "12e", 0.2748, 0, 0]], "relaxed_in": "r²SCAN", "before_relaxation": {"source": "a guess, made by putting other elements into a known structure and scaling its cell", "space_group": "Im-3m", "cell": {"a": 9.093}, "sites": [["Sc", "8c", 0.25, 0.25, 0.25], ["Ni", "2a", 0, 0, 0], ["In", "12d", 0.25, 0, 0.5], ["In", "12e", 0.2765, 0, 0]]}}, "notes_on_the_results": {"notes": ["No lower state came from starting with parallel or opposed spins."]}, "run_times": {"relaxation_and_ground_state": ["The learned potential PET-OMat, first guess at the structure, which DFT may not use (17 atoms): 9 s on 4 vCPUs (AMD EPYC).", "r²SCAN single point, 5 runs (17 atoms): from 8 s (5×5×5 k-mesh, light settings) to 22 s (3×3×3 k-mesh, spin-polarised) on 4 vCPUs, summing to 67 s.", "r²SCAN single point, 4 runs: from 10 s (17 atoms, 9×9×9 k-mesh) to 45 s (34 atoms, 54 k-points, spin-polarised, light settings) on 16 vCPUs, summing to 91 s.", "r²SCAN relaxation (17 atoms, 5×5×5 k-mesh, 5 steps): 11 s on 16 vCPUs (Intel Xeon).", "r²SCAN single point with band energies, 3 runs (17 atoms, 5×5×5 k-mesh): from 15 s (bands at 39 k-points) to 23 s (bands at 97 k-points) on 16 vCPUs (Intel Xeon), summing to 54 s.", "r²SCAN single point with band energies (17 atoms, 5×5×5 k-mesh, bands at 12 k-points): 28 s on 4 vCPUs (Intel Xeon).", "Together these used 49 vCPU-minutes."]}}